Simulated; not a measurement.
{"formula": "Cu3Si", "space_group": "P6_3/mmc", "property": "optical response and colour of a metal", "method": {"name": "r²SCAN", "program": "dft", "known_error": "In our tests on 21 metals, its reflectance near 633 nm missed the measured one by 4 percentage points in the median, but by 19 to 28 in copper, TiN and AuAl₂, and in an earlier test by 38 in VN."}, "notes": ["The spectrum is that of independent particles, without local fields or spin–orbit coupling. The free electrons' damping isn't calculated, but taken as 0.1 eV. The transitions between bands are smeared by 0.1 eV, and their lifetimes, which would smooth peaks and dips, are left out.", "A reflectance is a flat surface's at normal incidence, and the colour is that of its mirror reflection in daylight. They and ε are means over polarisations. The film is free-standing and has that mean ε, and the sunlight is AM1.5G. The sphere is far smaller than the wavelength, and a value for a range is a mean over photon energy. The dip is the lowest clear local minimum from 390 to 750 nm, and its place is only rough.", "r²SCAN puts the filled d bands of Cu too high, so any transitions from them begin too low, in a true metal by some tenths of an eV.", "The lowest plasmon is taken as the first energy at which ε₁ rises through zero with an ε₂ under 2, or under 5 if that zero is sharp. The strongest peak of energy loss can lie far higher. Over 8 eV ε₁ often grazes zero, so the plasmon can be many eV wide, and another zero could have counted. Its energy hasn't been tested against measurement."], "caution": "The crystal's structure or ground state is in some doubt; see the notes after the results.", "values": {"unscreened_plasma_energy_of_free_electrons_eV": 7.4, "least_unscreened_plasma_energy_over_polarisations_eV": 7.2, "polarisation_of_plasmon_and_onset": "none, as they are those of the mean ε", "lowest_plasmon_eV": 17.51, "interband_onset_eV": null, "reflectance_percent": {"450 nm": 54, "550 nm": 53, "633 nm": 41, "650 nm": 40}, "permittivity_at_633_nm": {"ε1": 1.8, "ε2": 11}, "dip_in_reflectance": {"wavelength_nm": 660, "reflectance_percent": 39}, "interband_ε2": {"0.5 eV": 70, "0.75 eV": 23, "1 eV": 10, "1.25 eV": 6.6, "1.5 eV": 5.4, "2 eV": 12, "3 eV": 13, "5 eV": 7.9}, "colour_CIELAB": {"L*": 76, "a*": -7, "b*": -4, "C*": 8}, "sunlight_absorbed_by_an_opaque_piece_percent": 31, "daylight_through_a_10_nm_film_percent": 27, "width_of_hyperbolic_range_eV": 0.0, "absorption_of_a_small_sphere_in_water_um2_per_um3": {"400 to 700 nm": 17, "700 to 1350 nm": 6.5}, "mean_interband_ε2_from_800_to_2500_nm": 17}, "structure": {"cell": {"a": 5.119, "c": 4.103}, "sites": [["Cu", "6h", 0.8323, 0.6646, 0.25], ["Si", "2c", "1/3", "2/3", 0.25]], "relaxed_in": "r²SCAN", "starting_structure": "a calculated one from the Materials Project"}, "ground_state": {"method": "r²SCAN", "program": "dft", "energy_above_hull_meV_per_atom": 24, "magnetic_order": "none"}, "notes_on_the_results": {"notes": ["The DFT code found the electrons' ground state again for the spectrum, with its own PAW datasets, at the structure that an earlier build had relaxed. The spectrum's ε₁ includes, at each photon energy, the part from the empty bands above those that are summed, and from the atoms' cores where their datasets allow that.", "The free electrons' plasma energy is 7.40 eV (7.2 across c and 7.8 along c). The mean ε₁ first rises through zero at 1.88 eV, but with an ε₂ of 9.1 that is too damped to count as a plasmon. The lowest zero that is sharp, or has little loss, is the plasmon at 17.51 eV.", "Up to 8 eV, the mean ε₂ of the transitions between bands has a local peak of 18 at 2.4 eV. It is already over 1 at 0.3 eV, the lowest energy that is looked at, so no onset is given. A clear window, in which it stays under 1 just above the plasmon, is looked for only where the plasmon lies under 5 eV.", "At 633 nm, by axis, ε is 3.9 + 9.3i across c and −2.3 + 15i along c. Depending on the polarisation, it reflects 35% across c and 52% along c, a contrast of 16 points by the unrounded values.", "Between 0.5 and 5 eV, a small sphere of it in water absorbs with its most prominent peak at 1.75 eV, where its cross-section for each volume is 29 μm² per μm³ and ε is −3.5 + 5.3i for the polarisation that absorbs most. By 5 eV that cross-section has risen further, to 60. The sphere's plasmon needs ε₁ near −3.5 and a small ε₂.", "From 4.85 eV to 5.55 eV, ε₁ is negative for one polarisation and positive for another, and that is the widest of several such stretches. But to count as hyperbolic it has to be larger in size than ε₂ in both, and no such range is 0.05 eV wide. Within that stretch it comes nearest at 5.32 eV, where ε is −1.9 + 7.9i across c and 0.40 + 7.0i along c.", "The remaining notes are on the crystal's structure and ground state.", "Another structure of this formula, one built by analogy in space group Pmmn, lies 11 meV per atom below the crystal."]}, "run_times": {"this_property": ["r²SCAN single point with independent-particle optics (8 atoms, 891 k-points, 32 empty bands, k·p interpolation between the k-points): 17 s on 16 vCPUs (Intel Xeon)."]}}